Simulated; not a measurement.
{"formula": "RbTcF8", "space_group": "P4/nmm", "property": "spin–orbit splittings at the band edges", "method": {"name": "r²SCAN with spin–orbit coupling", "program": "dft", "known_error": "In our tests on 11 semiconductors with no atom heavier than tellurium, r²SCAN's split-off energies were typically 5% under the measured ones (in Carrier and Wei, arXiv:cond-mat/0403409), while its gaps are usually too narrow, and its spin splittings have had only one test against measurement (Sakano et al., arXiv:1205.3005)."}, "notes": ["The bands, and so the gap, were made self-consistent with spin–orbit coupling, with no atom moved.", "The crystal has an inversion, which with time reversal keeps every level twofold, so no band's spins are split.", "Coordinates of k are in the reciprocal axes of the conventional cell.", "The remaining notes are on the crystal's structure and ground state.", "The gap of a halide in r²SCAN is typically 25 to 35% too narrow, by our tests."], "values": {"r²SCAN_gap_without_the_coupling_eV": 1.21, "r²SCAN_gap_with_the_coupling_eV": 1.21, "valence_top_at": "near k = (0, 0, 0.42)", "conduction_bottom_at": "Γ", "valence_spin_splitting_meV": 0, "valence_spin_splitting_coefficient_α_eV_Å": 0, "conduction_spin_splitting_meV": 0, "conduction_spin_splitting_coefficient_α_eV_Å": 0}, "structure": {"origin_choice": 2, "cell": {"a": 7.518, "c": 4.995}, "sites": [["Rb", "2a", 0.75, 0.25, 0], ["Tc", "2c", 0.25, 0.25, 0.3874], ["F", "8i", 0.25, 0.0372, 0.5879], ["F", "8j", 0.1003, 0.1003, 0.1782]], "relaxed_in": "r²SCAN", "starting_structure": "a guess, made by putting other elements into another crystal's structure, and relaxing or resizing it with learned potentials"}, "ground_state": {"method": "r²SCAN", "program": "dft", "energy_above_hull_meV_per_atom": 0, "magnetic_order": "none"}, "notes_on_the_results": {"notes": ["Without the coupling, neither edge is a threefold level that lies clear of the other bands, so no split-off energy is given."]}, "run_times": {"this_property": ["r²SCAN+SOC single point with band energies (20 atoms, 45 k-points, with a search for the band edges over many further k-points): 16 s on 16 vCPUs (Intel Xeon)."]}}